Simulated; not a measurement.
{"formula": "Pd2Pt3Cu3", "space_group": "C2/m", "property": "Bader charges", "method": {"name": "r²SCAN, with Bader's analysis of the density", "program": "our DFT code", "known_error": "In our tests on over 100 crystals, our DFT code's and VASP's mean charges of an element differed by 0.01 e in the median, and by about 0.3 e at most, in perchlorates, where our DFT code's match a calculation with all the electrons."}, "notes": ["A Bader charge is not an oxidation state: in a salt it's usually smaller, and in an alloy it also counts how the atoms share the space.", "Our own script averages the atoms' charges, and gives any maximum of the density on a bond between two like atoms of a non-metal or metalloid to those atoms.", "Electrons between the atoms, as in an electride, count as an atom's unless the density has a maximum there.", "The values leave out spin–orbit coupling."], "values": {"mean_charges_e": {"Pd": -0.05, "Pt": -0.31, "Cu": 0.34}, "mean_basin_volumes_Å3": {"Pd": 14.5, "Pt": 16.7, "Cu": 10.9}}, "structure": {"cell": {"a": 5.386, "b": 10.908, "c": 4.629, "beta": 124.86}, "sites": [["Pd", "4g", 0, 0.2513, 0], ["Pt", "2a", 0, 0, 0], ["Pt", "4h", 0, 0.3776, 0.5], ["Cu", "2b", 0, 0.5, 0], ["Cu", "4h", 0, 0.1242, 0.5]], "relaxed_in": "r²SCAN", "starting_structure": "a calculated one from the Alexandria database"}, "ground_state": {"method": "r²SCAN", "program": "our DFT code", "energy_above_hull_meV_per_atom": 34, "magnetic_order": "none"}, "run_times": {"this_property": ["Our DFT code, r²SCAN single point with Bader charges (8 atoms, 825 k-points): 21 s on 16 vCPUs (AMD EPYC)."]}}